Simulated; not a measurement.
{"formula": "ZrTiZnIn", "space_group": "P4mm", "property": "magnetic moments under pressure", "method": {"name": "r²SCAN, from cells of slightly less and more volume with the shape and atoms relaxed, at 0 K", "program": "dft", "known_error": "In our tests of r²SCAN on three strongly magnetic metals, the net moment's fall with pressure was within 12% of the measured one in two of them, but three times too small in YFe₂, and in 29 crystals whose d ln m/d ln V was 1 or more, another meta-GGA found no magnetic order in half, and typically differed by a factor of two in the rest."}, "notes": ["The remaining notes are on the crystal's structure and ground state.", "r²SCAN can give a metal moments that are too large, or that the real one lacks, and can choose the wrong order."], "caution": "The crystal's structure or ground state is in some doubt; see the notes after the results.", "structure": {"cell": {"a": 3.011, "c": 8.284}, "sites": [["Zr", "1a", 0, 0, 0], ["Ti", "1a", 0, 0, 0.4531], ["Zn", "1b", 0.5, 0.5, 0.2365], ["In", "1b", 0.5, 0.5, 0.715]], "relaxed_in": "r²SCAN", "starting_structure": "a calculated one from the Alexandria database"}, "values": {"log_moment_slope_with_log_volume": 1.71, "hydrostatic_bulk_modulus_GPa": 102}, "ground_state": {"method": "r²SCAN", "program": "dft", "energy_above_hull_meV_per_atom": 57, "magnetic_order": "ferromagnetic", "kind_of_order_is_decided_in_this_method": false}, "notes_on_the_results": {"notes": ["With 2% less and more volume (steps of 0.02 in ln V), and the shape and atoms relaxed, in the same magnetic order, the pressure changes by +2.13 and −1.95 GPa, which is a bulk modulus of 102 GPa. Each 1% of volume changes a by 0.35% and c by 0.30%.", "The integral of the spin density's size, which is 0.33 μB per atom, changes by −3.40% when squeezed and by +3.43% when stretched, so d ln m/d ln V is 1.71. The net moment changes by −0.040 and +0.039 μB per formula unit.", "The remaining notes are on the crystal's structure and ground state.", "The magnetic order is undecided, since the lowest states are too close to rank with confidence."]}, "run_times": {"this_property": ["r²SCAN relaxation in a fixed cell, 5 runs (4 atoms, 2,890 k-points, spin-polarised): from 12 s (2 steps) to 51 s (3 steps) on 16 vCPUs, summing to 2.2 min."]}}